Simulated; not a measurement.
{"formula": "Sr3AlAs3", "space_group": "Cmce", "property": "point defect", "of": {"defect": "As vacancy", "site": ["As", "16g", 0.1586, 0.2042, 0.6201]}, "method": {"name": "HSE06 supercell at one k-point, with the atoms held where r²SCAN+rVV10 left them after a search in PBEsol, and corrected for its size", "program": "VASP 6.6.1, with our DFT code for the band gap and the permittivities, and pydefect 0.10.1 for the correction", "known_error": "Seven anion vacancies' levels were 0.5 eV from measured ones on average."}, "notes": ["The remaining notes are on the crystal's structure and ground state.", "The gap in r²SCAN+rVV10 is typically 20 to 30% too narrow, by our tests."], "caution": "Some of these results are doubtful; see the notes after them.", "structure": {"cell": {"a": 19.129, "b": 6.564, "c": 12.688}, "sites": [["Sr", "8f", 0, 0.174, 0.1512], ["Sr", "16g", 0.1769, 0.1877, 0.8687], ["Al", "8d", 0.4153, 0, 0], ["As", "8f", 0, 0.2096, 0.3976], ["As", "16g", 0.1586, 0.2042, 0.6201]], "relaxed_in": "r²SCAN+rVV10", "starting_structure": "a measured one from the Crystallography Open Database"}, "values": {"host_band_gap_eV": 1.58, "stable_charges": [3, 2, 1, 0], "further_charges_may_be_stable": true, "transition_levels": [{"charges": "+3/+2", "above_valence_band_eV": 0.11, "below_conduction_band_eV": 1.47}, {"charges": "+2/+1", "above_valence_band_eV": 0.51, "below_conduction_band_eV": 1.08}, {"charges": "+1/0", "above_valence_band_eV": null, "below_conduction_band_eV": null}]}, "ground_state": {"method": "r²SCAN+rVV10", "program": "our DFT code", "energy_above_hull_meV_per_atom": 0, "magnetic_order": "none"}, "notes_on_the_results": {"notes": ["Charges from +3 to +1 were calculated, in a supercell of 56 atoms whose images lie 10.1 Å apart. There, at one mean-value k-point, away from Γ, VASP relaxed six defect structures with PBEsol, and then, with r²SCAN+rVV10, the best at each charge that the defect held. A relaxation stops, often at its first step in the second functional, once it is predicted to gain under 4 meV more in the first or 8 meV in the second, and that gain is counted. One that runs out of steps may have up to 50 meV left. The size correction (after Kumagai and Oba) uses a static permittivity of 14.7 to 16.5 by axis. Of two sites it is on the one that is lowest at a charge of +3, by 0.43 eV in PBEsol. Its other charges were started only there, and on another site its levels may differ.", "VASP then ran HSE06 on three of the defect's structures and on the perfect cell, with the atoms held. Those are the states that were stable in r²SCAN or might become so, and the hybrid hasn't tested any other charge. The valence-band top is the perfect cell's highest level, moved by r²SCAN's step from its k-point to the true top, and the gap of 1.6 eV is HSE06's by our DFT code.", "As the Fermi level rises through the gap, the defect's charge goes from +3 to +2, then +1, then 0. (+3/+2) lies 0.11 eV above the valence-band top and 1.47 eV below the conduction-band bottom. (+2/+1) lies 0.51 eV above the valence-band top and 1.08 eV below the conduction-band bottom. (+1/0) isn't settled: at a charge of 0, its electron might trap itself in so polar a crystal, and no distortion that would trap it was calculated. It isn't known whether the defect can turn negative.", "Counting from the valence-band top, the study from r²SCAN+rVV10's energies, in the same gap, has (+3/+2) at 0.03 eV; (+2/+1) at 0.50 eV; (+1/0) not settled.", "At a charge of +3, its nearest Al (at first 2.47 Å away) moves about 0.4 Å outwards. At a charge of +2, with one unpaired electron and 62% of the atoms' spin on three As and one Al, its nearest Al (at first 2.47 Å away) moves about 0.1 Å outwards. At a charge of +1, its nearest Al (at first 2.47 Å away) moves about 0.2 Å inwards.", "That near the valence-band top, and at so high a charge, (+3/+2) may not lie in the gap at all, given the error of the correction for the cell's size.", "The remaining notes are on the crystal's structure and ground state.", "Learned potentials relaxed some other structures of this formula and put them higher, and DFT didn't calculate them, so one may still be lower."]}, "run_times": {"this_property": ["Our DFT code, r²SCAN single point (28 atoms, 12 k-points): 18 s on 4 vCPUs (AMD EPYC).", "Our DFT code, r²SCAN single point (28 atoms, 48 k-points): 16 s on 16 vCPUs (AMD EPYC).", "Our DFT code, r²SCAN single point with band energies (28 atoms, 12 k-points, bands at 31 k-points): 17 s on 16 vCPUs (AMD EPYC).", "Our DFT code, r²SCAN single point with band energies (28 atoms, 12 k-points, bands at 4 k-points): 22 s on 4 vCPUs (AMD EPYC).", "Our DFT code, HSE06 single point (28 atoms, 12 k-points): 2.5 min on 32 vCPUs (AMD EPYC).", "Our DFT code, r²SCAN single point with band energies (28 atoms, 45 k-points, bands at 4 k-points): 46 s on 4 vCPUs (Intel Xeon 6975P-C).", "Our DFT code, r²SCAN DFPT Γ-point phonons, permittivity and Born charges with their ground state (28 atoms, 45 k-points, further k-points of its own for the field's response): 18 min on 16 vCPUs (AMD EPYC).", "pydefect, finite-size charge corrections, 12 runs: 2 to 3 s each on 4 vCPUs (AMD EPYC), summing to 27 s.", "Its runs, timed or not, include those on the perfect crystal, and the semilocal search for the defect's structures."]}}